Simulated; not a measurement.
{"formula": "Ba3BiHf2O9", "space_group": "P-3m1", "property": "refractive index and optical absorption", "method": {"name": "r²SCAN by independent particles, moved to HSE06's gap, without excitons, local fields, phonons or spin–orbit coupling", "program": "dft", "known_error": "We have no test on magnets, and in our tests on 54 other crystals with direct gaps over 1.2 eV, it missed the refractive index measured below the gap by 3% on average."}, "notes": ["The onsets share the error of HSE06's gap. We have no test on such magnets, and in our tests on 44 magnetic insulators of 3d metals HSE06 missed the measured gap by 0.7 eV on average.", "The remaining notes are on the crystal's structure and ground state.", "r²SCAN can choose the wrong magnetic order, or give one to a crystal that really has none."], "caution": "Some of these results are doubtful; see the notes after them.", "structure": {"cell": {"a": 6.002, "c": 7.362}, "sites": [["Ba", "1a", 0, 0, 0], ["Ba", "2d", "1/3", "2/3", 0.3356], ["Bi", "1b", 0, 0, 0.5], ["Hf", "2d", "1/3", "2/3", 0.8413], ["O", "3e", 0.5, 0, 0], ["O", "6i", 0.1724, 0.8276, 0.6756]], "relaxed_in": "r²SCAN", "starting_structure": "a calculated one from the Alexandria database"}, "values": {"refractive_index_at_long_wavelengths": 2.4, "electronic_permittivity": 5.74, "refractive_index_at_589_nm": 2.02, "refractive_index_at_589_nm_by_polarisation": {"across c": 2.02, "along c": 2.01}, "birefringence_at_long_wavelengths": 0.001, "birefringence_at_589_nm": 0.006, "abbe_number": null, "onset_of_direct_absorption_at_1_per_μm_eV": 1.3, "onset_above_band_gap_eV": 0.03, "onset_of_direct_absorption_at_10_per_μm_eV": 1.3, "direct_absorption_at_589_nm_per_μm": 0, "efficiency_of_an_ideal_solar_cell_0.5_μm_thick_by_direct_absorption_percent": 6.5}, "ground_state": {"method": "r²SCAN", "program": "dft", "energy_above_hull_meV_per_atom": 53, "magnetic_order": "antiferromagnetic"}, "notes_on_the_results": {"notes": ["Every transition is moved up by 0.73 eV, which makes the least direct gap 1.30 eV, as in HSE06. The band gap in HSE06 is 1.27 eV, and without phonons nothing is absorbed between the two.", "The transition across r²SCAN's least direct gap is weak: its Kane energy 2|p|²/m is 0.25 eV, as a mean over polarisations (0.00 across c and 0.76 along c). The first transition at that point whose mean Kane energy is 1 eV or more lies 1.91 eV higher.", "Up to 8 eV, the mean ε₂, smoothed by 0.1 eV, has 5 peaks, of which the lowest in energy and the most prominent are 9.8 at 1.3 eV, 2.4 at 3.5 eV, 1.9 at 5.3 eV and 8.2 at 7.2 eV.", "The mean index rises by 0.2761 from 656 to 486 nm, for an Abbe number of 3.7, which doesn't count, since the crystal absorbs at or near those wavelengths.", "Sunlight (AM1.5G) offers 36.5 mA/cm² above the band gap of 1.27 eV, of which a film 500 nm thick on a mirror, with no reflection at its front, absorbs 7.6. With only the radiative loss of a perfect absorber with that gap, a film's efficiency would be 6.5%. That is as uncertain as the absorption near the edge.", "At photon energies where a polarisation has a negative ε₁ and an ε₂ under 0.05, it reflects light and hardly absorbs it, so its k counts as zero in the absorption, the onsets and the efficiency. That holds for a uniform film, and for these smeared lines, which have no far tails. Lines with tails could absorb much of that light, and so could a film of very fine grains, unless all three ε₁ are negative. Counting that k would raise the efficiency from 6.5 to 7.3%. Part of the solar current comes from photon energies at which a polarisation has a negative ε₁, and a flat face would reflect over 90% of its light. Leaving those k out would lower the efficiency from 6.5 to 5.4%.", "The shift exceeds the gap that it corrects, so the strength of the absorption near the edge is uncertain. Where that absorption is strong, the index is uncertain too, even at long wavelengths. In a magnet one shift for all transitions is crude, and those within an ion's own shell, which colour many such crystals, are missing. If p, d or f levels of Bi form a band edge, spin–orbit coupling mixes them, which can brighten a weak or forbidden transition, though not one that parity forbids.", "The remaining notes are on the crystal's structure and ground state.", "Each spin is spread over several atoms or lies between them. The spin density's absolute value adds up to 1.09 μB per formula unit, and the moments within atomic spheres, without their signs, to 0.85. The state that counts as parallel spins has a net moment of 1.00 μB per formula unit.", "The ground state's band edges weren't searched for again with spin–orbit coupling, so its gap with that may be too wide.", "Where a spin is spread over several atoms, as here, the gap in r²SCAN was typically about half of HSE06's in our tests.", "By the formula's charges, its Bi has a partly filled s shell, so in the real crystal those ions may split into two valences, and have no moments. In our tests the lowest forms of BaBiO₃, SrBiO₃ and BiO₂ had two Bi sites and no moments."]}, "run_times": {"this_property": ["HSE06 single point with band energies (30 atoms, 36 k-points, bands at 7 k-points, spin-polarised): 82 s on 32 vCPUs (Intel Xeon).", "r²SCAN single point with independent-particle optics (30 atoms, 72 k-points, 146 empty bands, k·p interpolation between the k-points, spin-polarised): 90 min on 16 vCPUs (Intel Xeon).", "r²SCAN single point with independent-particle optics (30 atoms, 72 k-points, 1 k-point for the optics, 90 empty bands, spin-polarised): 3.8 min on 4 vCPUs (Intel Xeon).", "Together these used 25 vCPU-hours."]}}